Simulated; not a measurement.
{"formula": "Sr2Ca2As2O", "space_group": "I4/mmm", "property": "surface energy and band edges", "of": {"face": "(1 1 6)", "termination": "half a plane of Sr2O, with As at 0.46 Å beneath it as cut"}, "method": {"name": "r²SCAN+rVV10 on a slab, with HSE06 for the band edges that are marked so", "program": "dft", "known_error": "In our tests on ten faces, ionisation energies were on average 0.4 eV off in HSE06 and 0.8 in r²SCAN, and up to 1.1 and 1.7 too low (MgO), and seven faces' affinities 0.3 and 0.4 eV off on average, and up to 0.9 and 1.2; the surface energy is untested."}, "notes": ["The band edges are the crystal's own, and leave out the face's states in the gap.", "The cut leaves half of one plane on each side, and a face that ends in a whole plane can have very different values.", "The cut breaks 9.7 Sr–As (3.18 to 3.31 Å), 4.9 Ca–As (3.13 Å), 2.4 Ca–O (2.30 Å) and 1.2 Sr–O (2.73 Å) bonds per nm², for the two new faces together.", "The slab is bare and stoichiometric. A learned potential (PET-OMat) chose its cut and starting positions, from which r²SCAN+rVV10 relaxed it, with its middle held. A reconstruction may have been missed.", "The remaining notes are on the crystal's structure and ground state.", "The gap in r²SCAN+rVV10 is typically 20 to 30% too narrow, by our tests."], "values": {"surface_energy_J_per_m2": 1.1, "ionisation_energy_eV": 3.69, "electron_affinity_eV": 2.26, "ionisation_energy_hse06_eV": 3.82, "electron_affinity_hse06_eV": 2.07, "gap_at_face_eV": 1.33, "filled_surface_states_above_valence_top_eV": 0.1, "tensile_surface_stress_averaged_over_directions_N_per_m": 0.1, "outer_atoms_move_out_from_slab_middle_A": {"O": -0.37, "Sr": -0.2}}, "structure": {"cell": {"a": 4.6, "c": 16.058}, "sites": [["Sr", "4e", 0, 0, 0.1702], ["Ca", "4c", 0, 0.5, 0], ["As", "4e", 0, 0, 0.3682], ["O", "2a", 0, 0, 0]], "relaxed_in": "r²SCAN+rVV10", "starting_structure": "a calculated one, made by putting other elements into a structure from the Materials Project or the Crystallography Open Database and relaxing it with the learned potential PET-OMat", "slab": {"atoms": 112, "thickness_A": 16.5, "surface_cell": {"a": 12.64, "b": 13.01, "gamma": 90.0}}}, "ground_state": {"method": "r²SCAN+rVV10", "program": "dft", "energy_above_hull_meV_per_atom": 0, "magnetic_order": "none"}, "notes_on_the_results": {"notes": ["Another cut of this face gives 1.15 J/m²."]}, "run_times": {"this_property": ["The learned potential PET-OMat, first guess at the structure, which DFT may not use (7 atoms): 7 s on 4 vCPUs (Intel Xeon).", "The learned potential PET-OMat, screening and relaxations of candidate slabs, 3 runs (at most 128 atoms): from 35 s (1 face) to 1.7 min (13 faces) on 16 vCPUs, summing to 4.0 min.", "r²SCAN+rVV10 relaxation in a fixed cell (14 atoms, 16 k-points, cell with vacuum, 4 steps): 17 s on 4 vCPUs (Intel Xeon 6975P-C).", "r²SCAN+rVV10 single point, 2 runs: 4 s (7 atoms, 75 k-points) and 12 s (14 atoms, 25 k-points, cell with vacuum) on 4 vCPUs.", "r²SCAN+rVV10 relaxation in a fixed cell, 7 runs (cell with vacuum): from 10 s (21 atoms, 16 k-points, 2 steps) to 2.1 min (112 atoms, 4 k-points, 4 steps) on 16 vCPUs (AMD EPYC), summing to 6.0 min.", "r²SCAN+rVV10 single point, 5 runs: from 8 s (7 atoms, 128 k-points) to 25 s (28 atoms, 4 k-points, cell with vacuum) on 4 vCPUs (AMD EPYC), summing to 81 s.", "r²SCAN+rVV10 single point, 9 runs: from 11 s (7 atoms, 255 k-points) to 82 s (112 atoms, 4 k-points, cell with vacuum) on 16 vCPUs (AMD EPYC), summing to 5.4 min.", "r²SCAN+rVV10 single point with band energies, 4 runs (cell with vacuum): from 17 s (21 atoms, 25 k-points, bands at 17 k-points) to 5.8 min (112 atoms, 4 k-points, bands at 14 k-points) on 16 vCPUs (AMD EPYC), summing to 9.1 min.", "r²SCAN+rVV10 single point with band energies, 2 runs (7 atoms, bands at 1 k-point): 6 s (75 k-points) and 7 s (147 k-points) on 4 vCPUs (AMD EPYC).", "HSE06 single point with band energies (7 atoms, 147 k-points, bands at 1 k-point): 25 s on 16 vCPUs (Intel Xeon).", "HSE06 single point, 4 runs (cell with vacuum): from 12 s (14 atoms, 9 k-points) to 2.0 min (35 atoms, 6 k-points) on 16 vCPUs (AMD EPYC), summing to 4.0 min.", "Together these used 7.8 vCPU-hours.", "These runs were for 4 cuts of its faces together."]}}